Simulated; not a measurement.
{"formula": "SrTm2S4", "space_group": "Pnma", "property": "relaxed structure and formation energy", "method": {"name": "r²SCAN", "program": "our DFT code", "known_error": "On compounds of trivalent lanthanides with 4f in the core in our tests, it missed measured volumes by 1.5% and five formation enthalpies by 0.1 eV per atom on average. Its competing phases and elements may have used any of our builds. Put on one zero, their energies agreed within 0.13 meV per atom in nine of ten, but about one magnetic run in fifty ended in another state."}, "notes": ["A learned potential took the relaxation's first steps, and DFT finished it. No distortion of lower symmetry was looked for, except any that an order of spins or orbitals brings, so the crystal may be unstable against one.", "The hull is built from a list of measured and predicted phases of these elements, in the same method. Most of those were relaxed by a learned potential and then loosely by DFT, which in a few left the potential's cell as it was.", "A label such as Tm1 counts that element's sites, in the structure's order.", "Tm is calculated as trivalent, with its 4f electrons held in the core, so their moment and levels are left out. Its PAW file is pslibrary's, regenerated with an added f projector that was set by agreement with VASP.", "Holding 4f in the core leaves false steps in formation energy from one lanthanide to the next. The energy above the hull mostly cancels these steps. A frozen 4f shell overstates the lanthanides' contraction. In our r²SCAN tests against measured cells, insulators' volumes were typically 2% too large with Pr or Nd and 1 to 2% too small with Dy to Tm, against 0.5% too large with Y, La or Lu. Tm's empty 4f level may really lie below the conduction band, and narrow the gap.", "The gap in r²SCAN is usually too narrow, unless a real 4f level lies inside it."], "structure": {"cell": {"a": 11.948, "b": 3.932, "c": 14.167}, "sites": [["Sr", "4c", 0.2409, 0.25, 0.163], ["Tm", "4c", 0.0639, 0.25, 0.3894], ["Tm", "4c", 0.082, 0.25, 0.9001], ["S", "4c", 0.0869, 0.25, 0.5769], ["S", "4c", 0.2944, 0.25, 0.8302], ["S", "4c", 0.373, 0.25, 0.5276], ["S", "4c", 0.4745, 0.25, 0.2841]], "relaxed_in": "r²SCAN", "before_relaxation": {"source": "a calculated one from the Materials Project", "space_group": "Pnma", "cell": {"a": 11.96, "b": 3.931, "c": 14.162}, "sites": [["Sr", "4c", 0.2405, 0.25, 0.1635], ["Tm", "4c", 0.0631, 0.25, 0.3894], ["Tm", "4c", 0.0824, 0.25, 0.9002], ["S", "4c", 0.0874, 0.25, 0.5766], ["S", "4c", 0.2949, 0.25, 0.8309], ["S", "4c", 0.3735, 0.25, 0.528], ["S", "4c", 0.4736, 0.25, 0.2841]]}}, "values": {"formation_energy_eV_per_atom": -2.473, "energy_above_hull_meV_per_atom": 0, "band_gap_eV": 2.21, "gap_is_direct": true, "least_direct_gap_eV": 2.21, "density_g_per_cm3": 5.53, "volume_Å3_per_atom": 23.77, "magnetic_order_without_4f_moments": "none", "dimensions_of_bonding": 3, "is_polar": false, "nearest_neighbours_Å": {"Tm–S": 2.65, "Sr–S": 3.07}, "neighbours": {"Sr": "8 S at 3.07 to 3.28 Å", "Tm1 and Tm2": "6 S at 2.65 to 2.73 Å [TmS₆ octahedron, angles 84 to 104°]", "S1 and S3": "3 Tm at 2.67 to 2.72 Å and 2 Sr at 3.07 to 3.10 Å", "S2": "3 Tm (1 at 2.72 and 2 at 2.73 Å) and 2 Sr at 3.11 Å", "S4": "3 Tm (2 at 2.65 and 1 at 2.68 Å) and 2 Sr at 3.27 and 3.28 Å"}, "shortest_distances_of_other_pairs_Å": {"Sr–Tm": 3.84, "Sr–Sr": 3.93, "Tm–Tm": 3.93}, "lowest_mixture_of_other_formulas": [{"formula": "Tm2S3", "space_group": "Ia-3", "share_of_atoms": 0.714, "formation_energy_eV_per_atom": -2.407, "structure_is_from": "the Materials Project"}, {"formula": "SrS", "space_group": "Fm-3m", "share_of_atoms": 0.286, "formation_energy_eV_per_atom": -2.464, "structure_is_from": "the Materials Project"}], "energy_above_that_mixture_meV_per_atom": -49}, "measured": ["Measured: density 5.58 g/cm³ (CaFe2O4 type, X-ray density)."], "notes_on_the_results": {"notes": ["Through its 8 S, Sr shares faces with 2 Sr and 2 Tm, edges with 5 Tm, and corners with 2 Sr and 8 Tm. Through its 6 S, Tm1 shares faces with 2 Sr, edges with 4 Tm, and corners with 6 Sr and 4 Tm (Tm–S–Tm 118 to 132°). Through its 6 S, Tm2 shares edges with 5 Sr and 4 Tm, and corners with 2 Sr and 4 Tm (Tm–S–Tm 118 to 132°).", "The formation energy is relative to fcc Sr (ferromagnetic in r²SCAN, unlike the real metal; the moments lower that metal by about 8 meV per Sr atom), hcp Tm (taken without spin, though weak 5d moments would lower that metal by about 25 meV per atom in r²SCAN with 4f frozen) and orthorhombic S₈.", "Learned potentials relaxed some other structures of this formula and put them higher, and DFT didn't calculate them. The nearest are in space groups I-42d and Fd-3m, and are estimated to lie about 90 and 95 meV per atom higher.", "The relaxed crystal is itself among the listed phases, one from the Materials Project, and the Materials Project or the COD lists a sample in its space group.", "No moments survive from a start with parallel spins.", "The band gap is direct, at Γ."]}, "run_times": {"relaxation_and_ground_state": ["The learned potential PET-OMat, first guess at the structure, which DFT may not use (28 atoms): 11 s on 4 vCPUs (AMD EPYC).", "Our DFT code, r²SCAN single point (28 atoms, 20 k-points, spin-polarised): 46 s on 4 vCPUs (AMD EPYC).", "Our DFT code, r²SCAN single point (28 atoms, 56 k-points): 14 s on 16 vCPUs (AMD EPYC).", "Our DFT code, r²SCAN relaxation (28 atoms, 20 k-points, 5 steps): 14 s on 16 vCPUs (AMD EPYC).", "Our DFT code, r²SCAN single point with band energies (28 atoms, 20 k-points, bands at 64 k-points): 27 s on 16 vCPUs (AMD EPYC).", "Our DFT code, r²SCAN single point with band energies (28 atoms, 20 k-points, bands at 5 k-points): 26 s on 4 vCPUs (AMD EPYC).", "Together these used 20 vCPU-minutes."]}}